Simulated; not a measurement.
{"formula": "NdAg2In", "space_group": "Fm-3m", "property": "electron–phonon coupling and superconductivity", "method": {"name": "Harmonic phonons and their coupling to the electrons by linear response in r²SCAN, without spin–orbit coupling, and then the isotropic Eliashberg equations, with an assumed μ* of 0.13, the conventional value (arXiv:cond-mat/9604124), which we take at the phonons' root mean square energy", "program": "our DFT code", "known_error": "In our tests on 39 superconductors it gave 0.3 to 5.5 times the measured transition temperature, and typically 1.3 times, on 20 its λ was typically 1.5 times the value inferred from experiment, and a few metals that hardly superconduct, or don't, got transitions of up to 12 K, but no crystal in those tests has 4f moments."}, "notes": ["The mesh of phonons stands for a supercell 12 Å wide. The electrons' smearing of 0.4 eV, with which the phonons were calculated, can hide a weak charge-density wave. For the sums over the Fermi surface, the phonons and their coupling were interpolated onto a much denser mesh.", "The 4f moments of Nd, which would break the pairs and could remove any transition, are left out.", "Our own script gets the gap at 0 K, which is Δ and not 2Δ, from the isotropic transition by Mitrović's fit, the coherence length from that gap, and the penetration depth from λ and the plasma energy, as means over directions for a crystal without defects.", "The remaining notes are on the crystal's structure and ground state.", "Nd is calculated as trivalent, with its 4f electrons held in the core, so their moment and levels are left out. Its PAW file is pslibrary's, regenerated with an added f projector that was set by agreement with VASP."], "caution": "Some of these results are doubtful; see the notes after them.", "structure": {"cell": {"a": 7.086}, "sites": [["Nd", "4a", 0, 0, 0], ["Ag", "8c", 0.25, 0.25, 0.25], ["In", "4b", 0.5, 0.5, 0.5]], "relaxed_in": "r²SCAN", "starting_structure": "a measured one from the Crystallography Open Database"}, "values": {"electron_phonon_coupling_lambda": 0.45, "lambda_by_the_element_that_moves": {"Nd": 0.12, "Ag": 0.26, "In": 0.08}, "three_lowest_branches_share_of_lambda_percent": 61, "most_strongly_coupled_share_of_the_zone_that_gives_half_of_lambda_percent": 33, "superconducting_temperature_without_4f_moments_K": 0.24, "superconducting_temperature_at_other_mu_star_without_4f_moments_K": {"0.10": 0.48, "0.16": 0.1}, "superconducting_temperature_anisotropic_without_4f_moments_K": 0.25, "superconducting_temperature_by_mcmillans_formula_without_4f_moments_K": 0.3, "superconducting_temperature_by_allen_and_dynes_formula_without_4f_moments_K": 0.3, "superconducting_gap_without_4f_moments_meV": 0.037, "london_penetration_depth_without_4f_moments_nm": 53, "coherence_length_without_4f_moments_nm": 2800, "sommerfeld_coefficient_with_phonon_enhancement_mJ_per_K2_per_mol_of_formula_units": 4.6, "states_of_both_spins_at_fermi_level_per_eV_per_atom": 0.34, "plasma_energy_eV": 4.5, "root_mean_square_fermi_speed_1e6_m_per_s": 0.71, "coupling_weighted_logarithmic_mean_phonon_energy_meV": 6.4, "coupling_weighted_root_mean_square_phonon_energy_meV": 9.1, "lambda_times_mean_square_phonon_energy_meV2": 37, "phonon_energy_below_which_half_of_lambda_lies_meV": 5.7, "highest_phonon_energy_meV": 18}, "ground_state": {"method": "r²SCAN", "program": "our DFT code", "energy_above_hull_meV_per_atom": 0, "magnetic_order_without_4f_moments": "none"}, "notes_on_the_results": {"notes": ["The anisotropic transition temperature is from equations that let the gap vary over the Fermi surface, and follow the density of states away from the Fermi level. At a quarter of that temperature, the middle 90% of the states at the Fermi level have gaps of 0.032 to 0.041 meV, a spread of 26% of their mean. With a transition under 1 K, that spread is unsure, and isn't among the values.", "With an eighth of the points on the mesh for the Fermi surface, λ comes out within 1%, and the transition within 0.1 K. The full mesh's density of states is within 3% of the converged one. The phonons' own mesh wasn't refined. At q = (0.5, 0.5, 0.5) in the reciprocal axes of the cell that is given, where a distortion would double the primitive cell, the phonons are merely interpolated, so an instability there could be missed."]}, "run_times": {"this_property": ["Our DFT code, r²SCAN single point (4 atoms, 5×5×5 k-mesh): 5 s on 4 vCPUs (AMD EPYC).", "Our DFT code, r²SCAN relaxation, 2 runs (4 atoms, 3 steps): 9 s (432 k-points) and 15 s (13×13×13 k-mesh) on 4 vCPUs (AMD EPYC).", "Our DFT code, r²SCAN DFPT electron–phonon coupling with its ground state, Boltzmann resistivity and Eliashberg equations (4 atoms, 432 k-points, 16-point q-mesh, 8,192-point fine k- and q-mesh): 6.7 min on 16 vCPUs (AMD EPYC).", "Together these used 1.8 vCPU-hours."]}}